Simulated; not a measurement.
{"formula": "Sc2Ti2C3", "space_group": "C2/m", "property": "Bader charges", "method": {"name": "r²SCAN, with Bader's analysis of the density", "program": "our DFT code", "known_error": "In our tests on over 100 crystals, our DFT code's and VASP's mean charges of an element differed by 0.01 e in the median, and by about 0.3 e at most, in perchlorates, where our DFT code's match a calculation with all the electrons."}, "notes": ["A Bader charge is not an oxidation state: in a salt it's usually smaller, and in an alloy it also counts how the atoms share the space.", "Our own script averages the atoms' charges, and gives any maximum of the density on a bond between two like atoms of a non-metal or metalloid to those atoms.", "Electrons between the atoms, as in an electride, count as an atom's unless the density has a maximum there."], "caution": "The crystal's structure or ground state is in some doubt; see the notes after the results.", "structure": {"cell": {"a": 10.445, "b": 3.143, "c": 5.602, "beta": 98.36}, "sites": [["Sc", "4i", 0.1317, 0, 0.3737], ["Ti", "4i", 0.3698, 0, 0.093], ["C", "2a", 0, 0, 0], ["C", "4i", 0.2456, 0, 0.7626]], "relaxed_in": "r²SCAN", "starting_structure": "a calculated one from the Alexandria database"}, "values": {"mean_charges_e": {"Sc": 1.56, "Ti": 1.65, "C": -2.02}, "mean_basin_volumes_Å3": {"Sc": 11.2, "Ti": 9.7, "C": 15.2}, "electrons_outside_the_atoms_per_formula_unit": 0.33}, "ground_state": {"method": "r²SCAN", "program": "our DFT code", "energy_above_hull_meV_per_atom": 50, "magnetic_order": "ferromagnetic", "kind_of_order_is_decided_in_this_method": false}, "notes_on_the_results": {"notes": ["The density has maxima away from the nuclei, whose 0.33 electrons per formula unit belong to no atom.", "The basins leave out 4% of the cell, where the density is under 0.001 electrons per bohr³ or belongs to no atom.", "The remaining notes are on the crystal's structure and ground state.", "The magnetic order is undecided, since a rougher run with opposed spins, which are slight within the atomic spheres, ended near or below parallel spins and wasn't followed up. DFT often gives a metal weak moments that the real one lacks, so this one's may not be real."]}, "run_times": {"this_property": ["Our DFT code, r²SCAN single point with Bader charges (7 atoms, 1,024 k-points, spin-polarised): 37 s on 16 vCPUs (AMD EPYC)."]}}